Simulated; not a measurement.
{"formula": "Au7In2Ge2", "space_group": "C2/m", "property": "Bader charges", "method": {"name": "r²SCAN, with Bader's analysis of the density", "program": "our DFT code", "known_error": "In our tests on over 100 crystals, our DFT code's and VASP's mean charges of an element differed by 0.01 e in the median, and by about 0.3 e at most, in perchlorates, where our DFT code's match a calculation with all the electrons."}, "notes": ["Sites are numbered by element in the order of the structure's list, and are given only where an element's atoms differ by 0.05 e or more.", "A Bader charge is not an oxidation state: in a salt it's usually smaller, and in an alloy it also counts how the atoms share the space.", "Our own script averages the atoms' charges, and gives any maximum of the density on a bond between two like atoms of a non-metal or metalloid to those atoms.", "Electrons between the atoms, as in an electride, count as an atom's unless the density has a maximum there.", "The values leave out spin–orbit coupling."], "structure": {"cell": {"a": 8.17, "b": 7.787, "c": 6.938, "beta": 100.66}, "sites": [["Au", "2a", 0, 0, 0], ["Au", "4i", 0.21, 0, 0.3825], ["Au", "8j", 0.1098, 0.3075, 0.85], ["In", "4i", 0.2999, 0, 0.7888], ["Ge", "4h", 0, 0.2049, 0.5]], "relaxed_in": "r²SCAN", "starting_structure": "a calculated one from the Alexandria database"}, "values": {"mean_charges_e": {"Au": -0.4, "In": 0.85, "Ge": 0.54}, "charges_of_unlike_sites_e": {"Au1": -0.17, "Au2": -0.45, "Au3": -0.43}, "mean_basin_volumes_Å3": {"Au": 21.3, "In": 17.4, "Ge": 16.6}}, "ground_state": {"method": "r²SCAN", "program": "our DFT code", "energy_above_hull_meV_per_atom": 47, "magnetic_order": "none"}, "run_times": {"this_property": ["Our DFT code, r²SCAN single point with Bader charges (11 atoms, 405 k-points): 23 s on 16 vCPUs (AMD EPYC)."]}}